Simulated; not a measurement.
{"formula": "C22H10O4", "space_group": "P-1", "property": "spin–orbit splittings at the band edges", "method": {"name": "r²SCAN with spin–orbit coupling", "program": "dft", "known_error": "In our tests on 11 semiconductors with no atom heavier than tellurium, r²SCAN's split-off energies were typically 5% under the measured ones (in Carrier and Wei, arXiv:cond-mat/0403409), while its gaps are usually too narrow, and its spin splittings have had only one test against measurement (Sakano et al., arXiv:1205.3005)."}, "notes": ["The bands, and so the gap, were made self-consistent with spin–orbit coupling, with no atom moved.", "The crystal has an inversion, which with time reversal keeps every level twofold, so no band's spins are split.", "Coordinates of k are in the reciprocal axes of the conventional cell."], "caution": "The crystal's structure or ground state is in some doubt; see the notes after the results.", "values": {"r²SCAN_gap_without_the_coupling_eV": 1.91, "r²SCAN_gap_with_the_coupling_eV": 1.91, "valence_top_at": "zone-boundary point k = (0.5, 0, 0)", "conduction_bottom_at": "zone-boundary point k = (0.5, −0.5, 0)", "valence_spin_splitting_meV": 0, "valence_spin_splitting_coefficient_α_eV_Å": 0, "conduction_spin_splitting_meV": 0, "conduction_spin_splitting_coefficient_α_eV_Å": 0}, "structure": {"cell": {"a": 4.65, "b": 7.144, "c": 11.055, "alpha": 100.52, "beta": 92.69, "gamma": 97.47}, "sites": [["C", "2i", 0.0052, 0.2443, 0.0484], ["C", "2i", 0.0353, 0.7732, 0.8222], ["C", "2i", 0.1062, 0.3202, 0.3964], ["C", "2i", 0.1196, 0.8119, 0.5795], ["C", "2i", 0.1503, 0.3404, 0.2753], ["C", "2i", 0.2637, 0.9041, 0.797], ["C", "2i", 0.2624, 0.3752, 0.0244], ["C", "2i", 0.3042, 0.9243, 0.6762], ["C", "2i", 0.3177, 0.3865, 0.9033], ["C", "2i", 0.3931, 0.4813, 0.2523], ["C", "2i", 0.4461, 0.4899, 0.1218], ["H", "2i", 0.1518, 0.8263, 0.4849], ["H", "2i", 0.1752, 0.2989, 0.828], ["H", "2i", 0.2519, 0.4066, 0.4709], ["H", "2i", 0.4084, 0.9884, 0.8727], ["H", "2i", 0.4799, 0.0283, 0.6576], ["O", "2i", 0.1655, 0.8436, 0.0369], ["O", "2i", 0.4525, 0.4117, 0.6636]], "relaxed_in": "r²SCAN+rVV10", "starting_structure": "a measured one from the Crystallography Open Database"}, "ground_state": {"method": "r²SCAN+rVV10", "program": "dft", "energy_above_hull_meV_per_atom": 242, "magnetic_order": "none"}, "notes_on_the_results": {"notes": ["Without the coupling, neither edge is a threefold level that lies clear of the other bands, so no split-off energy is given.", "The remaining notes are on the crystal's structure and ground state.", "In our tests on crystals of molecules, so narrow a gap in r²SCAN+rVV10 was typically 25 to 40% narrower than HSE06's, which may itself be too narrow."]}, "run_times": {"this_property": ["r²SCAN single point, 2 runs (36 atoms): 5 s (30 k-points) and 15 s (120 k-points) on 16 vCPUs.", "r²SCAN single point with band energies, 2 runs (36 atoms, 30 k-points): 7 s (bands at 131 k-points) and 10 s (bands at 46 k-points) on 16 vCPUs.", "r²SCAN+SOC single point with band energies (36 atoms, 30 k-points, with a search for the band edges over many further k-points): 11 s on 16 vCPUs (AMD EPYC).", "Together these used 13 vCPU-minutes."]}}